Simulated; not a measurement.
{"formula": "Mg5NiAg2", "space_group": "Pbam", "property": "orbital make-up of the electronic states", "method": {"name": "r²SCAN, with Löwdin's projections of the states", "program": "our DFT code", "known_error": "In our tests on 61 crystals, our DFT code and VASP agreed within 0.05 eV on a centre and 1 point on a share nine times in ten, but another choice of orbitals often changes a share by 10 to 60% of itself, and typically moves a centre by 0.1 eV, or by 0.3 for an early metal's d and 0.7 for a metal's p."}, "notes": ["Our DFT code projects the states on free atoms' orbitals, made orthogonal by Löwdin's method, and our own script averages over energy, so counts and shares are approximate.", "A shell's centre is the mean energy of the middle 80% of its filled states, over all its element's atoms, and its marks are the means around their 10% and 90% points. Its count includes its share of the bonds, so a formally empty shell has one too.", "Energies are from the Fermi level, and states are counted down to −12 eV. A shell may have gaps between its marks, so its centre is a mean and needn't be a level. Weight in a distant band can pull a mark far out, and the centre too.", "Densities of states are of both spins, and are converged to about 5%, except beside narrow peaks and in dips. Those at the Fermi level are averaged over about 0.1 eV, so beside a steep edge they take in its tail."], "caution": "Some of these results are doubtful; see the notes after them.", "structure": {"cell": {"a": 5.718, "b": 11.127, "c": 4.484}, "sites": [["Mg", "2a", 0, 0, 0], ["Mg", "4g", 0.1067, 0.2706, 0], ["Mg", "4h", 0.1654, 0.6053, 0.5], ["Ni", "2c", 0, 0.5, 0], ["Ag", "4h", 0.1623, 0.8678, 0.5]], "relaxed_in": "r²SCAN", "starting_structure": "a calculated one from the Alexandria database"}, "values": {"filled_shells": {"Ni 3d": {"electrons_per_atom": 9.2, "centre_eV": -1.43, "lower_mark_eV": -2.1, "upper_mark_eV": -0.8}, "Ag 4d": {"electrons_per_atom": 9.9, "centre_eV": -5.51, "lower_mark_eV": -5.9, "upper_mark_eV": -5.0}}, "states_at_the_fermi_level_per_eV_per_atom": 0.37, "mean_states_per_eV_per_atom_in_ranges_from_the_fermi_level": {"−1.5 to 0 eV": 0.74, "−0.3 to 0 eV": 0.39, "0 to 0.3 eV": 0.35, "0 to 1.5 eV": 0.3}, "shares_at_the_fermi_level_percent": {"Ni 3d": 21, "Ag 4d": 2, "the rest": 77}, "states_at_the_fermi_level_per_eV_per_atom_of_its_element": {"Ni 3d": 0.62, "Ag 4d": 0.026}}, "ground_state": {"method": "r²SCAN", "program": "our DFT code", "energy_above_hull_meV_per_atom": 50, "magnetic_order": "none"}, "notes_on_the_results": {"notes": ["Within 1.5 eV of the Fermi level the density of states, per eV and atom and averaged over about 0.1 eV, is highest (1.94) at −1.45 eV. It stays above half of that from −1.68 to −1.12 eV, which reaches beyond those 1.5 eV. Within 1.5 eV of the Fermi level it is lowest (0.26) at +1.40 eV.", "The rest of the states lies in shells that aren't named, such as most elements' outer s, or in no orbital, as between the atoms. At the Fermi level it is so large that the named shells are a poor description. Most metals' empty p shells aren't projected on, so their neighbours' counts and shares take in part of that weight."]}, "run_times": {"this_property": ["Our DFT code, r²SCAN single point with density of states (16 atoms, 192 k-points, 1,080-point k-mesh for the density of states): 34 s on 16 vCPUs (AMD EPYC)."]}}